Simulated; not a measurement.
{"formula": "AtCl3", "space_group": "Cmc2_1", "property": "refractive index and optical absorption", "method": {"name": "r²SCAN+rVV10 by independent particles, moved to HSE06's gap, without excitons, local fields, phonons or spin–orbit coupling", "program": "dft", "known_error": "In our tests on 54 crystals with direct gaps over 1.2 eV, it missed the refractive index measured below the gap by 3% on average, while Abbe numbers were about a quarter too high, and absorption near the edge was often only half the measured."}, "notes": ["Local fields would lower the index and the absorption most for light polarised perpendicular to its chains. If p, d or f levels of At form a band edge, spin–orbit coupling mixes them, which can brighten a weak or forbidden transition, though not one that parity forbids, and can shrink the spread between polarisations.", "The onsets share the error of HSE06's gap. In our tests on 150 semiconductors to which it gave 1 to 4 eV, HSE06 missed the measured gap by 0.3 eV on average, and was up to about 1 eV too narrow in ionic ones.", "Coordinates of k are in the reciprocal axes of the conventional cell.", "The remaining notes are on the crystal's structure and ground state.", "Nearly all the compounds of At from which the hull is built are copies of like elements' compounds, so a missing competing phase is likelier than usual.", "Spin–orbit coupling, left out unless a result names it, is strong in At. In our r²SCAN tests it raised four astatides' formation energies by 0.2 eV per At atom, lowered KAtF₄'s by as much, and narrowed the astatides' gaps by up to 0.9 eV.", "The gap of a halide in r²SCAN+rVV10 is typically 25 to 35% too narrow, by our tests."], "caution": "Some of these results are doubtful; see the notes after them.", "structure": {"cell": {"a": 6.51, "b": 9.624, "c": 7.828}, "sites": [["At", "4a", 0, 0.1662, 0], ["Cl", "4a", 0, 0.0889, 0.3413], ["Cl", "4a", 0, 0.2672, 0.7112], ["Cl", "4a", 0, 0.4017, 0.1281]], "relaxed_in": "r²SCAN+rVV10", "starting_structure": "a guess, made by putting other elements into another crystal's structure, with its cell estimated from like compounds, by learned potentials and a fit to DFT's volumes"}, "values": {"refractive_index_at_long_wavelengths": 2.22, "electronic_permittivity": 4.92, "refractive_index_at_589_nm": 2.38, "refractive_index_at_589_nm_by_polarisation": {"along a": 1.75, "along b": 2.61, "along c": 2.67}, "birefringence_at_long_wavelengths": 0.772, "birefringence_at_589_nm": 0.916, "abbe_number": null, "onset_of_direct_absorption_at_1_per_μm_eV": 2.67, "onset_above_band_gap_eV": 0.35, "onset_of_direct_absorption_at_10_per_μm_eV": 3.79, "direct_absorption_at_589_nm_per_μm": 0, "efficiency_of_an_ideal_solar_cell_0.5_μm_thick_by_direct_absorption_percent": 8.8}, "ground_state": {"method": "r²SCAN+rVV10", "program": "dft", "energy_above_hull_meV_per_atom": 24, "magnetic_order": "none"}, "notes_on_the_results": {"notes": ["Every transition is moved up by 0.76 eV, which makes the least direct gap 2.32 eV, as in HSE06. That is also its band gap.", "The transition across r²SCAN+rVV10's least direct gap, at the zone-boundary point k = (0, 1, 0), is forbidden or nearly so: its Kane energy 2|p|²/m is under 0.01 eV. The first transition at that point whose mean Kane energy is 1 eV or more lies 1.43 eV higher.", "Direct absorption that is under 1 per μm, but can still matter in a thick piece, begins at the least direct gap of 2.32 eV.", "Some polarisation reaches 1 per μm at 2.51 eV, and at 2.88 eV all of them do, a spread of 0.36 eV. By axis, it is first reached at 2.51 eV along a, 2.88 eV along b and 2.76 eV along c.", "Up to 9 eV, the mean ε₂, smoothed by 0.1 eV, has 6 peaks, of which the lowest in energy and the most prominent are 1.1 at 3.2 eV, 7.4 at 4.0 eV, 9.5 at 4.9 eV and 8.0 at 5.6 eV.", "The mean index rises by 0.1768 from 656 to 486 nm, for an Abbe number of 7.8, which doesn't count, since the crystal absorbs at or near those wavelengths.", "Sunlight (AM1.5G) offers 8.6 mA/cm² above the band gap of 2.32 eV, of which a film 500 nm thick on a mirror, with no reflection at its front, absorbs 4.8. With only the radiative loss of a perfect absorber with that gap, a film's efficiency would be 8.8%.", "Spin–orbit coupling, which is left out, widens the least direct gap by 0.18 eV, and may move the onsets by as much.", "The remaining notes are on the crystal's structure and ground state.", "The crystal lies 24 meV per atom above another structure of this formula, one built by analogy with a form of ICl₃, in space group P-1, made of separate At₂Cl₆ molecules."]}, "run_times": {"this_property": ["HSE06 single point with band energies (8 atoms, 48 k-points, bands at 4 k-points): 24 s on 16 vCPUs (AMD EPYC).", "r²SCAN+rVV10 single point with independent-particle optics, 2 runs (8 atoms, 72 k-points): 23 s (1 k-point for the optics, 16 empty bands) and 2.6 min (44 empty bands, k·p interpolation between the k-points) on 4 vCPUs (AMD EPYC).", "Together these used 19 vCPU-minutes."]}}